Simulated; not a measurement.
{"formula": "Zn3Ga4Al2", "space_group": "P3m1", "property": "relaxed structure and formation energy", "method": {"name": "r²SCAN", "program": "dft", "known_error": "On alloys and other crystals with few anions or none in our tests, it missed measured formation enthalpies by 0.05 eV per atom and volumes by 1.5% on average. Its competing phases and elements may have used any of our builds. Put on one zero, their energies agreed within 0.13 meV per atom in nine of ten, but about one magnetic run in fifty ended in another state."}, "notes": ["A learned potential took the relaxation's first steps, and DFT finished it. No distortion of lower symmetry was looked for, except any that an order of spins or orbitals brings, so the crystal may be unstable against one.", "The hull is built from a list of measured and predicted phases of these elements, in the same method. Most of those were relaxed by a learned potential and then loosely by DFT, which in a few left the potential's cell as it was.", "The states at the Fermi level are averaged over about 0.1 eV.", "A label such as Zn1 counts that element's sites, in the structure's order.", "The formation energy is relative to hcp Zn, α-Ga and fcc Al.", "Our list of phases has no other structure of this formula, so none was compared."], "values": {"formation_energy_eV_per_atom": 0.126, "energy_above_hull_meV_per_atom": 126, "cohesive_energy_eV_per_atom": 2.42, "band_gap_eV": 0.0, "states_at_fermi_level_per_eV_per_atom": 0.34, "unenhanced_sommerfeld_coefficient_mJ_per_K2_per_mol_of_atoms": 0.81, "density_g_per_cm3": 5.9, "volume_Å3_per_atom": 16.54, "magnetic_order": "none", "dimensions_of_bonding": 3, "is_polar": true, "nearest_neighbours_Å": {"Ga–Al": 2.71, "Al–Al": 2.79, "Ga–Ga": 2.79, "Zn–Al": 2.79, "Zn–Zn": 2.79}, "neighbours": {"Zn1 and Zn3": "6 Zn at 2.79 Å and 6 Ga at 2.83 to 2.92 Å [anticuboctahedron]", "Zn2": "6 Al (3 at 2.79 and 3 at 2.81 Å) and 6 Zn at 2.79 Å [anticuboctahedron]", "Ga1": "6 Ga at 2.79 Å, 3 Zn at 2.89 Å and 3 Al at 2.95 Å [anticuboctahedron]", "Ga2 and Ga4": "9 Ga (6 at 2.79 and 3 at 3.16 Å) and 3 Zn at 2.91 to 2.92 Å [anticuboctahedron]", "Ga3": "1 Al at 2.71 Å, 6 Ga at 2.79 Å and 3 Zn at 2.83 Å", "Al1": "1 Ga at 2.71 Å, 3 Zn at 2.79 Å and 6 Al at 2.79 Å", "Al2": "6 Al at 2.79 Å, 3 Zn at 2.81 Å and 3 Ga at 2.95 Å [anticuboctahedron]"}, "lowest_mixture_of_other_formulas": [{"formula": "Ga", "share_of_atoms": 0.444}, {"formula": "Zn", "share_of_atoms": 0.333}, {"formula": "Al", "share_of_atoms": 0.222}], "energy_above_that_mixture_meV_per_atom": 126}, "structure": {"cell": {"a": 2.791, "c": 22.065}, "sites": [["Zn", "1a", 0, 0, 0], ["Zn", "1a", 0, 0, 0.3315], ["Zn", "1b", "1/3", "2/3", 0.6566], ["Ga", "1a", 0, 0, 0.5479], ["Ga", "1a", 0, 0, 0.767], ["Ga", "1b", "1/3", "2/3", 0.1052], ["Ga", "1b", "1/3", "2/3", 0.89], ["Al", "1b", "1/3", "2/3", 0.2282], ["Al", "1b", "1/3", "2/3", 0.4357]], "relaxed_in": "r²SCAN", "before_relaxation": {"source": "a calculated one from the Alexandria database", "space_group": "P3m1", "cell": {"a": 2.861, "c": 22.008}, "sites": [["Zn", "1a", 0, 0, 0], ["Zn", "1a", 0, 0, 0.3353], ["Zn", "1b", "1/3", "2/3", 0.6593], ["Ga", "1a", 0, 0, 0.55], ["Ga", "1a", 0, 0, 0.7702], ["Ga", "1b", "1/3", "2/3", 0.1075], ["Ga", "1b", "1/3", "2/3", 0.8898], ["Al", "1b", "1/3", "2/3", 0.2303], ["Al", "1b", "1/3", "2/3", 0.441]]}}, "notes_on_the_results": {"notes": ["No lower state came from starting with parallel or opposed spins."]}, "run_times": {"relaxation_and_ground_state": ["The learned potential PET-MAD, first guess at the structure, which DFT may not use (9 atoms): 11 s on 4 vCPUs (AMD EPYC).", "r²SCAN single point, 7 runs (9 atoms): from 15 s (392 k-points, light settings) to 30 s (338 k-points, spin-polarised, light settings) on 4 vCPUs (Intel Xeon), summing to 2.6 min.", "r²SCAN single point, 3 runs (18 atoms, spin-polarised, light settings): from 15 s (169 k-points) to 47 s (196 k-points) on 16 vCPUs (Intel Xeon), summing to 95 s.", "r²SCAN relaxation, 2 runs (9 atoms): 21 s (338 k-points, 10 steps) and 29 s (900 k-points, 5 steps) on 16 vCPUs (Intel Xeon).", "r²SCAN single point with band energies (9 atoms, 392 k-points, bands at 170 k-points): 14 s on 16 vCPUs (Intel Xeon).", "Together these used 53 vCPU-minutes."]}}